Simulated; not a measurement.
{"formula": "RbSn2Cl5", "space_group": "I4/mcm", "property": "Seebeck coefficient against doping and temperature", "of": {"carriers": "electrons"}, "method": {"name": "Boltzmann equation at a constant relaxation time, on r²SCAN's bands with spin–orbit coupling and without rVV10", "program": "The DFT code and BoltzTraP2 26.3.1", "known_error": "In our only tests with gaps over 1 eV in r²SCAN, on three oxides and TiCoSb, whose gaps reach 2.2 eV, it fell short of all 14 measured coefficients, typically by a third."}, "notes": ["BoltzTraP2 interpolated the bands from 139 k-points that symmetry leaves distinct, and misses further points near the edges by about 1 meV.", "Each mass is that of one parabolic band with as many electrons and the same conductivity or Seebeck coefficient.", "While one sign of carrier conducts, the coefficient depends on how the relaxation time changes with energy, and not on its length. The second set of values has scattering in proportion to the density of states, which in doped crystals missed measurements by more, nearly always falling short, and sometimes had the wrong sign.", "Doping only moves the Fermi level in the static crystal's bands, which is crude at 10²¹ per cm³. Phonon drag and polarons are left out, and whether the crystal can be so doped or so heated isn't calculated.", "The remaining notes are on the crystal's structure and ground state.", "The gap of a halide in r²SCAN+rVV10 is typically 25 to 35% too narrow, by our tests."], "caution": "Some of these results are doubtful; see the notes after them.", "structure": {"cell": {"a": 7.99, "c": 14.056}, "sites": [["Rb", "4a", 0, 0, 0.25], ["Sn", "8h", 0.1751, 0.6751, 0], ["Cl", "4c", 0, 0, 0], ["Cl", "16l", 0.1669, 0.6669, 0.3665]], "relaxed_in": "r²SCAN+rVV10", "starting_structure": "a calculated one from the Materials Cloud three-dimensional crystals database, as copied in the data set Massive Atomic Diversity"}, "values": {"net_doping_per_cm3": [1e+18, 1e+19, 1e+20, 1e+21], "seebeck_coefficient_microvolt_per_K": {"300 K": [-512, -314, -124, -70], "600 K": [-601, -404, -216, -108], "900 K": [-676, -478, -287, -137]}, "seebeck_coefficient_with_scattering_by_density_of_states_microvolt_per_K": {"300 K": [-483, -287, -100, 15], "600 K": [-549, -351, -156, -28], "900 K": [-602, -404, -210, -70]}, "seebeck_coefficient_by_axis_microvolt_per_K": {"a": {"300 K": [-512, -314, -124, -70], "600 K": [-601, -404, -216, -108], "900 K": [-676, -478, -287, -137]}, "c": {"300 K": [-444, -248, -88, -100], "600 K": [-620, -426, -269, -164], "900 K": [-753, -556, -371, -205]}}, "conductivity_over_relaxation_time_1e18_per_ohm_m_s": {"300 K": [0.049, 0.48, 4.5, 28], "600 K": [0.04, 0.4, 3.8, 27], "900 K": [0.033, 0.33, 3.2, 25]}, "conductivity_over_relaxation_time_by_axis_1e18_per_ohm_m_s": {"a": {"300 K": [0.073, 0.72, 6.7, 41], "600 K": [0.06, 0.6, 5.6, 40], "900 K": [0.05, 0.49, 4.8, 38]}, "c": {"300 K": [0.00027, 0.0025, 0.014, 0.21], "600 K": [0.00017, 0.0017, 0.015, 0.19], "900 K": [0.00018, 0.0018, 0.018, 0.21]}}, "fermi_level_above_the_conduction_band_bottom_eV": {"300 K": [-0.1, -0.03, 0.05, 0.23], "600 K": [-0.25, -0.12, 0.01, 0.21], "900 K": [-0.42, -0.24, -0.06, 0.18]}, "conductivity_mass_in_electron_masses": {"300 K": [0.58, 0.58, 0.63, 1.0], "600 K": [0.7, 0.71, 0.75, 1.1], "900 K": [0.85, 0.85, 0.89, 1.1]}, "seebeck_mass_in_electron_masses": {"300 K": [1.2, 1.1, 1.0, 2.4], "600 K": [1.2, 1.2, 1.2, 2.0], "900 K": [1.4, 1.4, 1.4, 1.8]}, "highest_power_factor_over_relaxation_time_1e10_W_per_m_K2_s": {"300 K": 14, "600 K": 31, "900 K": 48}, "doping_at_that_power_factor_per_cm3": {"300 K": 1e+21, "600 K": 1e+21, "900 K": 1e+21}, "seebeck_coefficient_at_that_power_factor_microvolt_per_K": {"300 K": -70, "600 K": -108, "900 K": -137}, "with_a_coefficient_of_at_least_100_microvolt_per_K": {"highest_power_factor_over_relaxation_time_1e10_W_per_m_K2_s": {"300 K": 7.5}, "doping_at_that_power_factor_per_cm3": {"300 K": 6e+19}, "seebeck_coefficient_at_that_power_factor_microvolt_per_K": {"300 K": -169}}, "gap_of_these_bands_eV": 3.17}, "ground_state": {"method": "r²SCAN+rVV10", "program": "dft", "energy_above_hull_meV_per_atom": 0, "magnetic_order": "none"}, "notes_on_the_results": {"notes": ["The bands have a gap of 3.17 eV, against a gap of 3.23 eV without spin–orbit coupling.", "Within 0.3 eV of their bottom, the conduction bands have minima at the zone-boundary point k = (0, 0, 1) (one valley) and at the zone-boundary point k = (0.5, 0.5, 0.5) (2 valleys, 0.24 eV higher). Here k is in the reciprocal axes of the conventional cell. Valleys with a barrier of under 15 meV between them count as one.", "The values without an axis are for grains of all orientations side by side. It can conduct under 5% as well along c as it does at best, so the coefficient there is of little use.", "The highest power factor is sought among the dopings of 10¹⁷ to 10²¹ per cm³ that give the coefficient the carriers' own sign, and leave the Fermi level within 0.5 eV of the gap. At 300, 600 and 900 K it is still rising at one of those limits. At 300 K its coefficient is under 100 μV/K in size, so the carriers' own conduction of heat would leave a poor thermoelectric."]}, "run_times": {"this_property": ["r²SCAN single point, 2 runs (16 atoms): 8 s (3×3×3 k-mesh) and 13 s (5×5×5 k-mesh) on 4 vCPUs (AMD EPYC).", "r²SCAN single point with band energies, 2 runs (16 atoms, 3×3×3 k-mesh): 8 s (bands at 42 k-points) and 10 s (bands at 32 k-points) on 16 vCPUs (AMD EPYC).", "r²SCAN single point with band energies (16 atoms, 3×3×3 k-mesh, bands at 10 k-points): 10 s on 4 vCPUs (AMD EPYC).", "r²SCAN+SOC single point with band energies, 3 runs (16 atoms, 3×3×3 k-mesh): from 16 s (bands at 18 k-points) to 65 s (bands at 98 k-points) on 16 vCPUs (AMD EPYC), summing to 2.0 min.", "BoltzTraP2, band interpolation and Boltzmann transport (16 atoms, 9 bands, 139 irreducible k-points): 6 s on 4 vCPUs (AMD EPYC).", "BoltzTraP2, band interpolation and search for valleys (16 atoms, 9 bands, 139 irreducible k-points): 3 s on 4 vCPUs (AMD EPYC).", "Together these used 39 vCPU-minutes."]}}